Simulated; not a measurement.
{"step": "Rh(EtCp)* → Rh(cyclo[C(CHCH3)CHCHCHCH])* + H*", "covered_by": "I*, 3 in the cell, or 3.0 a nm²", "abbreviations": {"EtCp": "ethylcyclopentadienyl, C7H9"}, "face": "Rh(111)", "about": "Part of a network of reactions for the thermal atomic layer deposition of Rh on itself. The slab was cut from the crystal at rev-vdW-DF2's lattice (a = 3.811 Å), and is 6.6 Å thick, with its lowest 50% of atoms held. In rev-vdW-DF2's tests of this slab with Cl, CO and an adatom, a finer k-mesh than the energies' moved an energy of adsorption by up to 0.01 eV (0.6%), a wider cell (where the site was the same) by 0.04 eV (2.1%), and more held layers by 0.06 eV (3.0%), where the percentages are of those energies' mean size. The clean slab has no moment in rev-vdW-DF2, but r²SCAN+rVV10 has a magnetic state that is 3 meV an atom lower, which isn't used.", "method": "Plane-wave PAW DFT in our DFT code. rev-vdW-DF2 made the structures and vibrations, from starts that learned potentials proposed, and r²SCAN+rVV10, optB88-vdW and RPBE are single points on those structures. optB88-vdW is close kin to rev-vdW-DF2, so their agreement shows little. RPBE has no dispersion, so it binds large fragments too weakly, to the slab and to each other. A star marks what is adsorbed. Energies are electronic, with no zero-point energy unless they say so. PET-MAD ran with D3 dispersion. The slab is Rh64, with its lowest 32 atoms held, in a cell of 1.01 nm² by 25 Å, with a dipole correction. Its k-mesh is 2×2 shifted for structures and 3×3 shifted for energies, which are extrapolated from a Gaussian smearing of 0.2 eV. Each energy had a search for lower electronic states. rev-vdW-DF2's also tested for a magnet, and the other methods have spin only where it found one. In a bond or a structure the slab's atoms are marked (s) and the layer's (l), and z is from the slab's highest atom under the layer alone. Atoms count as bonded within 1.22 times the sum of their covalent radii plus 0.1 Å, and hollows of different stacking aren't told apart. Wavenumbers are with the slab held still, so by the reduced mass the stretch of a bond to one of its atoms is too low, by up to about half where that atom is much the lighter. The layer is held still too, so the stretch of a heavy atom's bond to one of its light atoms can be several times too low. The layer's copies are spectators, and whatever the equation names is added to them. Every structure has that same count, which stay whole on the slab but are arranged anew, and its energy is taken against the layer alone, as its own search arranged it, which needn't be the lowest way. What is added can squeeze the spectators into the rest of a small cell, which can cost more than on a wide face at this coverage. Only a metal atom that is added, bare or in a complex, may bond to spectators, and not if one of its ligands is their like. Any other bond to one counts as another species, and so as another step. Whether such a layer would form, or last at a process's temperature, isn't tested here. Each reactant and product is at its lowest found, in a cell of its own with the whole layer.", "the_layer_alone_in_rev-vdW-DF2": {"copies_by_their_bonds": {"I to 3 Rh": 3}}, "search": "The learned potential PET-MAD began 18 scans and 40 guesses with the bonds half made, tried tops in 112 further arrangements of the spectators, and refined the lowest. DFT tried 3 of its lowest paths, and a lower one may exist. Moves between sites, of the spectators too, are taken to be faster than the step.", "known_errors": ["Against 15 barriers of small molecules on Ru, Rh, Ir and NiAl, derived from measurements (three are those of functionals that match molecular beams, one of them RPBE), the mean absolute error was 0.41 eV (46% of the mean size) in rev-vdW-DF2, 0.50 (55%) in r²SCAN+rVV10, 0.35 (39%) in optB88-vdW and 0.16 (18%) in RPBE. On average rev-vdW-DF2 put the 7 from the gas 0.56 eV (77%) too low, the 5 splittings on the surface 0.29 eV (31%) too low and the 3 recombinations 0.28 eV (22%) too high. In rev-vdW-DF2, 29 differences between them of over 0.2 eV (0.87 on average) were 58% off, and 86% had the right sign. So rev-vdW-DF2 missed our pass mark (0.2 eV and 25%, with differences under 50% off and 85% right in sign). RPBE met it. Trends between faces are barely tested. No measured case had a halogen, a precursor or a large ligand, or was on Mo or a silicide.", "In all 26 whole reactions that were checked against tabulated enthalpies (of metal halides, carbonyls and RuO₄), all four methods put the way from the gaseous precursor to the film too far uphill, by a mean 1.6 to 1.9 eV a molecule (47% to 57% of the mean size). Their spread doesn't show this error, and how it's shared among the steps is unknown.", "That check is of clean faces. Among spectators only two values were checked, water's binding among O on Ru and CO's barrier to burning among O on Rh (with 0.44 of a layer, against the measured 0.5), and the mean absolute error was 0.18 eV (20% of the mean size) in rev-vdW-DF2, 0.33 (37%) in r²SCAN+rVV10, 0.18 (21%) in optB88-vdW and 0.27 (30%) in RPBE. These are too few for a pass.", "A lower arrangement may exist. A fragment that is no step's reactant has seldom had such a start.", "Of 161 random states and tops on covered faces, a search twice as long from another seed found one lower by over 0.1 eV for 29 (18%), by 1.12 eV at most, and only a higher one for 25. It found one for 1 of the 2 that had none.", "In 14 random cases with no spin in the narrower cells, VASP's r²SCAN+rVV10 gave the saddles' heights over their two ends within 0.008 eV of this program's on average (1.0% of their mean size), and 0.04 eV at worst."], "outcome": "The top is a saddle that was converged on DFT's forces, with a negative curvature along its mode. DFT relaxations from its two sides gave the structures before and after it. Those could stop at 0.05 eV/Å, so either may be a shelf and no true minimum.", "top_above_the_reactants_eV": {"covered": {"rev-vdW-DF2": 0.86, "r²SCAN+rVV10": 0.84, "optB88-vdW": 0.99, "RPBE": 1.23, "range": "0.39 eV, 40% of their mean size (0.15 eV without RPBE)"}, "clean": {"rev-vdW-DF2": 0.82, "r²SCAN+rVV10": 0.79, "optB88-vdW": 0.92, "RPBE": 1.18}}, "top_above_the_products_eV": {"covered": {"rev-vdW-DF2": 1.04, "r²SCAN+rVV10": 1.13, "optB88-vdW": 1.02, "RPBE": 0.74, "range": "0.39 eV, 40% of their mean size (0.11 eV without RPBE)"}, "clean": {"rev-vdW-DF2": 1.1, "r²SCAN+rVV10": 1.26, "optB88-vdW": 1.0, "RPBE": 0.6}}, "reaction_energy_eV": {"covered": {"rev-vdW-DF2": -0.18, "r²SCAN+rVV10": -0.29, "optB88-vdW": -0.03, "RPBE": 0.49, "range": "0.78 eV, 315% of their mean size (0.26 eV without RPBE)", "signs": "differ, but only by RPBE's"}, "clean": {"rev-vdW-DF2": -0.28, "r²SCAN+rVV10": -0.47, "optB88-vdW": -0.08, "RPBE": 0.58}}, "rise_of_the_top_from_the_clean_face_eV": {"rev-vdW-DF2": 0.17, "r²SCAN+rVV10": 0.19, "optB88-vdW": 0.14, "RPBE": 0.44, "range": "0.30 eV, 128% of their mean size (0.05 eV without RPBE)", "signs": "agree"}, "rates": {"about": "By transition-state theory, at kT/h over the highest in free energy of the top and the two sides, with no tunnelling, diffusion or count of equivalent paths. Where two fragments meet, a constant is per site, and is to be multiplied by both coverages. The adsorbate's atoms vibrate harmonically on a rigid slab, with imaginary modes and those under 50 cm⁻¹ raised to that, which understates the entropy of what is loosely bound. They leave out the layer's own vibrations and the entropy of its arrangements.", "°C": [200, 300, 400], "forward": {"rev-vdW-DF2_zero_point_change_to_the_top_eV": -0.19, "rev-vdW-DF2_prefactor_over_the_top_at_300_°C_per_s": "2.1e+12", "log10_rate_constant_per_s": {"rev-vdW-DF2": [5.1, 6.4, 7.3], "r²SCAN+rVV10": [5.3, 6.5, 7.5], "optB88-vdW": [3.7, 5.2, 6.4], "RPBE": [1.1, 3.1, 4.5], "range": [4.2, 3.4, 3.0], "range_without_RPBE": [1.6, 1.3, 1.1]}}, "backward": {"rev-vdW-DF2_zero_point_change_to_the_top_eV": 0.01, "rev-vdW-DF2_prefactor_over_the_top_at_300_°C_per_s": "3.7e+13", "log10_rate_constant_per_s": {"rev-vdW-DF2": [2.4, 4.4, 5.8], "r²SCAN+rVV10": [1.3, 3.5, 5.1], "optB88-vdW": [2.5, 4.5, 5.9], "RPBE": [5.5, 7.0, 8.0], "range": [4.2, 3.5, 2.9], "range_without_RPBE": [1.2, 1.0, 0.8]}}}, "in_rev-vdW-DF2": {"apart": {"Rh(EtCp)*": "Rh to 4 Rh", "Rh(cyclo[C(CHCH3)CHCHCHCH])*": "Rh to 4 Rh; C to 1 Rh (×4); Rh to a spectator's I", "H*": "H to 3 Rh"}, "along_the_path": {"before": {"eV_against_the_top_on_the_structures_mesh": -0.61, "parting_C6–H8_Å": 1.12, "bonded": "Rh to 3 Rh; Rh to a spectator's I"}, "top": {"eV_against_the_top_on_the_structures_mesh": 0.0, "parting_C6–H8_Å": 1.53, "bonded": "Rh to 3 Rh; C to 1 Rh; H to 1 Rh; Rh to a spectator's I"}, "after": {"eV_against_the_top_on_the_structures_mesh": -0.43, "parting_C6–H8_Å": 2.38, "bonded": "Rh to 3 Rh; C to 1 Rh; H to 3 Rh; Rh to a spectator's I"}}, "at_the_top": {"bonds_to_the_slab_Å": {"Rh1–Rh(s)": [2.62, 2.67, 2.71], "C6–Rh(s)": [2.31], "H8–Rh(s)": [1.67]}, "own_bonds_Å": {"C2–C6": 1.53, "Rh1–C9": 2.17, "C6–C9": 1.48, "Rh1–C10": 2.21, "C9–C10": 1.45, "Rh1–C12": 2.26, "C10–C12": 1.43, "Rh1–C14": 2.23, "C12–C14": 1.43, "Rh1–C16": 2.2, "C9–C16": 1.44, "C14–C16": 1.43}, "bader_charge_e": 0.14, "bader_charges_e": {"Rh1": 0.24, "C2": 0.02, "C6": -0.07, "C9": -0.05, "C10": -0.09, "C12": -0.07, "C14": -0.08, "C16": -0.09}, "work_function_eV": {"the_layer_alone": 4.59, "with_it": 3.85}, "wavenumbers_cm-1": "883i 55 75 89 95 134 163 182 206 237 261 308 321 415 475 529 542 639 646 770 789 800 847 868 878 913 954 1006 1015 1029 1035 1074 1182 1223 1264 1317 1339 1350 1381 1418 1419 1437 1677 2893 2956 2966 2988 3110 3122 3136 3148", "to_the_nearest_spectators_Å": ["Rh1–I(l) 2.72", "H7–I(l) 3.12", "H11–I(l) 3.32"], "structure_Å": "Rh1 0.00 0.00 2.17; C2 3.36 2.97 3.11; H3 3.66 2.70 4.14; H4 2.66 3.82 3.16; H5 4.26 3.31 2.57; C6 2.75 1.75 2.42; H7 3.50 0.95 2.36; H8 2.19 2.63 1.29; C9 1.52 1.26 3.07; C10 0.25 1.96 3.15; H11 0.02 2.91 2.68; C12 -0.64 1.20 3.98; H13 -1.67 1.45 4.21; C14 0.07 0.02 4.39; H15 -0.34 -0.77 5.02; C16 1.40 0.06 3.86; H17 2.18 -0.68 4.01; Rh(s) -1.44 -0.77 -0.01; Rh(s) -0.09 1.52 -0.03; Rh(s) 1.26 -0.81 0.01; Rh(s) 2.63 1.53 0.12; I(l) -1.26 -2.42 2.19; I(l) 5.34 -1.56 2.17; I(l) -2.81 4.59 2.19"}}, "run_times": ["a search for a fragment's layers with the learned potential PET-MAD (74 atoms): 710 s on 16 vCPUs (AMD EPYC).", "anneals by molecular dynamics, and relaxations with a learned potential, and not DFT (67 atoms): 91 s on one shared H100.", "relaxations with a learned potential, and not DFT (67 atoms): 1 s on one shared H100.", "rev-vdW-DF2 relaxation of a slab in our DFT code, 4 runs (67 atoms): 32 to 67 s each on 16 vCPUs (AMD EPYC, Intel Xeon).", "rev-vdW-DF2 single point on a slab in our DFT code, with a search for lower electronic states, 4 runs (67 to 84 atoms): 77 to 304 s each on 16 vCPUs (AMD EPYC, Intel Xeon).", "a search for a fragment's poses with the learned potential PET-MAD (81 atoms): 461 s on 16 vCPUs (AMD EPYC).", "a search for a step's saddles with the learned potential PET-MAD, 2 runs (81 to 84 atoms): 447 to 1,654 s each on 16 vCPUs (AMD EPYC, Intel Xeon).", "a search for a fragment's poses among spectators with the learned potential PET-MAD (84 atoms): 612 s on 16 vCPUs (Intel Xeon).", "rev-vdW-DF2 search for a saddle and its ends in our DFT code, with the learned potential PET-MAD choosing the steps (84 atoms): 2,632 s on 16 vCPUs (Intel Xeon).", "r²SCAN+rVV10 single point on a slab in our DFT code, with a search for lower electronic states, 2 runs (67 to 84 atoms): 114 to 422 s each on 16 vCPUs (AMD EPYC, Intel Xeon).", "optB88-vdW single point on a slab in our DFT code, with a search for lower electronic states, 2 runs (67 to 84 atoms): 42 to 49 s each on 16 vCPUs (AMD EPYC).", "RPBE single point on a slab in our DFT code, with a search for lower electronic states, 2 runs (67 to 84 atoms): 52 to 69 s each on 16 vCPUs (AMD EPYC, Intel Xeon).", "rev-vdW-DF2 force constants of an adsorbate by finite differences in our DFT code, 3 runs (84 atoms): 615 to 1,889 s each on 16 vCPUs (AMD EPYC, Intel Xeon)."]}